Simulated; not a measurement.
{"formula": "Ce3NbO6Cl3", "space_group": "P6_3/m", "property": "a calculation that gave no result", "of": {"calculation": "relaxation and ground state"}, "method": {"name": "r²SCAN+U (U = 1 eV on Ce)", "program": "dft"}, "structure": {"cell": {"a": 9.328, "c": 5.418}, "sites": [["Ce", "6h", 0.4101, 0.0875, 0.25], ["Nb", "2c", "1/3", "2/3", 0.25], ["O", "12i", 0.1549, 0.5206, 0.0114], ["Cl", "6h", 0.0522, 0.8087, 0.25]], "relaxed_in": null, "starting_structure": "a guess, made by putting other elements into another crystal's structure, and relaxing or resizing it with learned potentials"}, "notes_on_the_results": {"notes": ["It was stopped before it finished."]}, "run_times": {"relaxation_and_ground_state": ["The learned potential PET-MAD, first guess at the structure, which DFT may not use (26 atoms): 9 s on 4 vCPUs (Intel Xeon).", "r²SCAN+U single point (26 atoms, 45 k-points, spin-polarised): 4.3 min on 4 vCPUs (Intel Xeon).", "r²SCAN+U single point, 49 runs: from 74 s (26 atoms, 72 k-points, spin-polarised, light settings) to 56 min (52 atoms, 36 k-points, spin-polarised, light settings) on 16 vCPUs, summing to 13 h.", "r²SCAN+U single point, 3 runs (52 atoms, spin-polarised, light settings): from 46 min (36 k-points) to 56 min (48 k-points) on 32 vCPUs (Intel Xeon), summing to 2.5 h.", "r²SCAN+U search for the lowest filling of the orbitals, 2 runs (26 atoms, spin-polarised, light settings): 22 min (12 k-points) and 23 min (8 k-points) on 4 vCPUs (Intel Xeon).", "r²SCAN+U single point, with its SCF unconverged (26 atoms, 45 k-points, spin-polarised): 22 min on 4 vCPUs (Intel Xeon).", "r²SCAN+U single point, with its SCF unconverged, 7 runs (spin-polarised): from 3.9 min (26 atoms, 72 k-points, light settings) to 22 min (26 atoms, 36 k-points) on 16 vCPUs, summing to 78 min.", "r²SCAN+U single point, with its SCF unconverged, 3 runs (52 atoms, spin-polarised): from 51 min (144 k-points) to 98 min (36 k-points, light settings) on 32 vCPUs (Intel Xeon), summing to 4.1 h.", "r²SCAN+U relaxation, with its SCF unconverged, 5 runs (26 atoms, spin-polarised): from 9.5 min (96 k-points) to 69 min (96 k-points, 8 steps) on 16 vCPUs (Intel Xeon), summing to 2.8 h.", "r²SCAN+U relaxation, with its SCF unconverged, 2 runs (spin-polarised): 45 min (26 atoms, 96 k-points, 4 steps) and 63 min (52 atoms, 144 k-points, 3 steps) on 32 vCPUs (Intel Xeon).", "r²SCAN+U relaxation, 5 runs (spin-polarised): from 79 min (26 atoms, 112 k-points, 9 steps) to 5.4 h (52 atoms, 144 k-points, 6 steps) on 32 vCPUs (Intel Xeon), summing to 13 h.", "r²SCAN+U relaxation, 2 runs (26 atoms, spin-polarised): 83 min (96 k-points, 9 steps) and 88 min (288 k-points, 2 steps) on 16 vCPUs (Intel Xeon).", "r²SCAN+U single point, out of memory (52 atoms, 144 k-points, spin-polarised): 5 s on 32 vCPUs (Intel Xeon).", "Together these used 1021 vCPU-hours."]}}